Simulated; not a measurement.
{"formula": "Rb2CaCeSe4", "space_group": "P2/m", "property": "spin–orbit splittings at the band edges", "method": {"name": "r²SCAN with spin–orbit coupling", "program": "dft", "known_error": "In our tests on 11 semiconductors with no atom heavier than tellurium, r²SCAN's split-off energies were typically 5% under the measured ones (in Carrier and Wei, arXiv:cond-mat/0403409), while its gaps are usually too narrow, and its spin splittings have had only one test against measurement (Sakano et al., arXiv:1205.3005)."}, "notes": ["The bands, and so the gap, were made self-consistent with spin–orbit coupling, with no atom moved.", "The crystal has an inversion, which with time reversal keeps every level twofold, so no band's spins are split.", "Coordinates of k are in the reciprocal axes of the conventional cell.", "The remaining notes are on the crystal's structure and ground state.", "r²SCAN leaves the 4f electron of trivalent Ce at the Fermi level, which can make an insulator a metal. A partly filled 4f shell has several states in r²SCAN, and a calculation can end in one that is up to 0.1 eV per atom above the lowest."], "caution": "The crystal's structure or ground state is in some doubt; see the notes after the results.", "values": {"r²SCAN_gap_without_the_coupling_eV": 0.95, "r²SCAN_gap_with_the_coupling_eV": 0.8, "valence_top_at": "zone-boundary point k = (0.5, 0, −0.5)", "conduction_bottom_at": "zone-boundary point k = (0.5, 0.5, 0)", "valence_spin_splitting_meV": 0, "valence_spin_splitting_coefficient_α_eV_Å": 0, "conduction_spin_splitting_meV": 0, "conduction_spin_splitting_coefficient_α_eV_Å": 0}, "structure": {"cell": {"a": 7.372, "b": 4.328, "c": 8.236, "beta": 107.53}, "sites": [["Rb", "1a", 0, 0, 0], ["Rb", "1e", 0.5, 0.5, 0], ["Ca", "1f", 0, 0.5, 0.5], ["Ce", "1g", 0.5, 0, 0.5], ["Se", "2m", 0.246, 0, 0.6976], ["Se", "2n", 0.2764, 0.5, 0.3022]], "relaxed_in": "r²SCAN+rVV10", "starting_structure": "a calculated one from the Alexandria database"}, "ground_state": {"method": "r²SCAN+rVV10", "program": "dft", "energy_above_hull_meV_per_atom": 11, "magnetic_order": "none"}, "notes_on_the_results": {"notes": ["Without the coupling, neither edge is a threefold level that lies clear of the other bands, so no split-off energy is given.", "The remaining notes are on the crystal's structure and ground state.", "At its size, the gap in r²SCAN+rVV10 is typically 20 to 40% too narrow, by our tests, and can be under half the real one.", "Its Ce comes out tetravalent, with no moment, which is doubtful in a compound without N, O, F or Cl: in our tests Ce was trivalent in all 30 such compounds that had a gap and a measured structure, though most of their formulas ask for that. So the real crystal, if it exists, may have moments on Ce, and then a narrower gap or none, whatever the method's usual error."]}, "run_times": {"this_property": ["r²SCAN single point, 2 runs (8 atoms): 6 s (36 k-points) and 12 s (168 k-points) on 4 vCPUs (AMD EPYC).", "r²SCAN single point with band energies (8 atoms, 96 k-points, bands at 165 k-points): 10 s on 16 vCPUs (AMD EPYC).", "r²SCAN single point with band energies (8 atoms, 96 k-points, bands at 35 k-points): 21 s on 4 vCPUs (Intel Xeon).", "r²SCAN+SOC single point with band energies (8 atoms, 60 k-points, with a search for the band edges over many further k-points): 7 s on 16 vCPUs (AMD EPYC).", "Together these used 7.1 vCPU-minutes."]}}